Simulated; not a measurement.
{"formula": "TiVIr6", "space_group": "P4/mmm", "property": "electric field gradients and quadrupole couplings", "method": {"name": "r²SCAN", "program": "dft", "known_error": "These runs use's own PAW data, which differ from the ground state's."}, "notes": ["The gradients are for atoms at rest. Vzz is the tensor's principal value of largest size. A coupling is the size of eQVzz/h, for the isotope's tabulated quadrupole moment Q (Stone, IAEA, INDC(NDS)-0833, 2021). A site's number counts its element's sites in the structure's order.", "Spin–orbit coupling is left out, which can move the gradients at and beside Ir. In our tests it moved some heavy elements' by next to nothing, and Bi's in Bi₂Se₃ by over half."], "caution": "Some of these results are doubtful; see the notes after them.", "structure": {"cell": {"a": 5.418, "c": 3.828}, "sites": [["Ti", "1a", 0, 0, 0], ["V", "1c", 0.5, 0.5, 0], ["Ir", "2f", 0, 0.5, 0], ["Ir", "4k", 0.2537, 0.2537, 0.5]], "relaxed_in": "r²SCAN", "starting_structure": "a calculated one from the Alexandria database"}, "values": {"sites": {"Ti": {"Vzz_1e21_V_per_m2": -0.08, "asymmetry": 0.0, "isotope": "49Ti", "quadrupole_coupling_size_MHz": 0.453, "highest_NQR_line_MHz": 0.097}, "V": {"Vzz_1e21_V_per_m2": 0.3, "asymmetry": 0.0, "isotope": "51V", "quadrupole_coupling_size_MHz": 0.381, "highest_NQR_line_MHz": 0.082}, "Ir1": {"Vzz_1e21_V_per_m2": -4.58, "asymmetry": 0.14, "Vzz_axis": "along c", "isotope": "191Ir", "quadrupole_coupling_size_MHz": 90.3, "highest_NQR_line_MHz": 45.3}, "Ir2": {"Vzz_1e21_V_per_m2": -4.59, "asymmetry": 0.02, "Vzz_axis": "at right angles to c", "isotope": "191Ir", "quadrupole_coupling_size_MHz": 90.6, "highest_NQR_line_MHz": 45.3}}}, "ground_state": {"method": "r²SCAN", "program": "dft", "energy_above_hull_meV_per_atom": 0, "magnetic_order": "none"}, "notes_on_the_results": {"notes": ["At Ir2, a coarser mesh of k-points changes the gradient by 6%.", "By Löwdin's projections in the DFT code, Ir1's d orbitals hold 7.90 electrons, and dxy + dx²−y² − (dxz + dyz)/2 − dz² is +0.05, with z along the axis of Vzz; Ir2's d orbitals hold 7.90 electrons, and dxy + dx²−y² − (dxz + dyz)/2 − dz² is +0.05, with z along the axis of Vzz. These counts move charge from anions to cations, so they compare only between sites with like neighbours, and to about 0.03 electron. A positive imbalance makes Vzz more positive, but uneven p orbitals, which aren't counted, often outweigh it.", "The gradient at Ir1 and Ir2 is less sure than the known error says.", "At Ti and V, a coarser mesh of k-points may change the gradient by up to a quarter, or by 0.04 × 10²¹ V/m² where it is small."]}, "run_times": {"this_property": ["r²SCAN single point with electric field gradients (8 atoms, 3,388 k-points): 2.2 min on 4 vCPUs (Intel Xeon).", "r²SCAN single point with electric field gradients on a coarser k-mesh as a check (8 atoms, 1,584 k-points): 47 s on 4 vCPUs (Intel Xeon).", "r²SCAN single point (8 atoms, 784 k-points): 23 s on 4 vCPUs (AMD EPYC).", "Together these used 13 vCPU-minutes."]}}